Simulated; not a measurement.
{"formula": "C8H8Cl2CuN4O8", "space_group": "C2/c", "property": "magnetic ground state among collinear orders", "method": {"name": "r²SCAN+rVV10", "program": "dft", "known_error": "On insulators without a U in our tests, it told rightly whether a magnet has a net moment or is an antiferromagnet in 124 of 135, missed measured ordered moments by 0.4 μB on average, and gave an order to 9 of 22 that really have none. Its competing phases and elements may have used any of our builds. Put on one zero, their energies agreed within 0.13 meV per atom in nine of ten, but about one magnetic run in fifty ended in another state."}, "notes": ["The moments are spins alone, and a site's is that within a sphere whose radius is about 0.4 of its atom's shortest bond.", "A label such as N1 counts that element's sites, in the structure's order.", "Without a U, the gap in r²SCAN+rVV10 of a compound with moments on an open d shell can be several times too narrow."], "caution": "Some of these results are doubtful; see the notes after them.", "values": {"magnetic_order": "antiferromagnetic", "kind_of_order_is_decided_in_this_method": true, "net_moment_μB_per_formula_unit": 0.0, "site_moments_μB": {"Cu": [0.63, -0.63], "N1": [0.06, -0.06], "N2": [0.06, -0.06]}, "list_of_orders": [{"order": "the ground state's order (spins opposed in all of the Cu–Cu pairs at 6.85 Å and all at 7.85 Å)", "energy_meV_per_magnetic_atom": -8.4}, {"order": "spins opposed in all of the Cu–Cu pairs at 6.85 Å and none at 7.85 Å", "energy_meV_per_magnetic_atom": -8.4}, {"order": "spins opposed in half of the Cu–Cu pairs at 6.85 Å and half at 7.85 Å", "energy_meV_per_magnetic_atom": -4.8}, {"order": "spins opposed in half of the Cu–Cu pairs at 6.85 Å and none at 7.85 Å", "energy_meV_per_magnetic_atom": -4.3}, {"order": "parallel spins", "energy_meV_per_magnetic_atom": 0}]}, "structure": {"cell": {"a": 13.728, "b": 9.62, "c": 9.766, "beta": 97.97}, "sites": [["Cu", "4e", 0, 0.2501, 0.25], ["C", "8f", 0.0728, 0.0117, 0.4225], ["C", "8f", 0.0764, 0.0858, 0.0276], ["C", "8f", 0.0773, 0.4803, 0.4324], ["C", "8f", 0.0793, 0.4209, 0.0361], ["O", "8f", 0.1571, 0.2274, 0.615], ["O", "8f", 0.1735, 0.2601, 0.2942], ["O", "8f", 0.2061, 0.2452, 0.8567], ["O", "8f", 0.2258, 0.4377, 0.7127], ["N", "8f", 0.0021, 0.4009, 0.1033], ["N", "8f", 0.0036, 0.0981, 0.1045], ["H", "8f", 0.1328, 0.0199, 0.3618], ["H", "8f", 0.1397, 0.1528, 0.0489], ["H", "8f", 0.1403, 0.4646, 0.3791], ["H", "8f", 0.1452, 0.3612, 0.0661], ["Cl", "8f", 0.2272, 0.2873, 0.7216]], "relaxed_in": "r²SCAN+rVV10", "starting_structure": "a measured one, of the deuterated compound, from the Crystallography Open Database"}, "ground_state": {"method": "r²SCAN+rVV10", "program": "dft", "energy_above_hull_meV_per_atom": 748}, "notes_on_the_results": {"notes": ["By their coarse meshes of k-points, the list's energies can be several meV off.", "Spins are opposed in all of the Cu–Cu pairs at 6.85 Å and in all at 7.85 Å. The spins form alternating (001) layers, 4.8 Å apart. With its spins parallel, the net moment is 1.00 μB per formula unit, which counts the spin outside the spheres too.", "This is the lowest state found from ten collinear starts. The list's distances and energies, per Cu, are from rougher runs with fewer k-points, on the structure relaxed from parallel spins. With the two compared states relaxed and with the full k-points, this state lies 8.5 meV per Cu below parallel spins. The list leaves out further states, from −4.3 up."]}}